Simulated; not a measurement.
{"formula": "Cs3Pm2TbSe6", "space_group": "C2/m", "property": "effective masses", "method": {"name": "r²SCAN+rVV10 without spin–orbit coupling or phonons, as the bare bands' conductivity masses, averaged over each edge's carriers at 300 K", "program": "Our DFT code and BoltzTraP2 26.3.1", "known_error": "We have no test with 4f electrons in the core, and in our tests against HSE06 with spin–orbit coupling, r²SCAN's mean masses were 8% off for the electrons of 12 semiconductors and 13% off for the holes of nine, which were mostly too light."}, "notes": ["A carrier's mass is the harmonic mean over directions.", "The distance to the next band is the least at one k-point, among the states within 0.1 eV of the edge.", "Real 4f levels, which are left out, can lie within the gap, and then take the place of a band edge.", "Coordinates of k are in the reciprocal axes of the conventional cell.", "The remaining notes are on the crystal's structure and ground state.", "Pm and Tb are calculated as trivalent, with their 4f electrons held in the core, so those moments and levels are left out. Their PAW files are pslibrary's, regenerated with an added f projector that was set by agreement with VASP.", "The gap in r²SCAN+rVV10 is usually too narrow, but the 4f levels that are left out, above all Pr's and Tb's, can really lie inside a wide gap, and make the real one narrower still."], "caution": "Some of these results are doubtful; see the notes after them.", "structure": {"cell": {"a": 7.424, "b": 12.861, "c": 8.692, "beta": 106.54}, "sites": [["Cs", "2a", 0, 0, 0], ["Cs", "4g", 0, 0.3319, 0], ["Pm", "4h", 0, 0.1665, 0.5], ["Tb", "2d", 0, 0.5, 0.5], ["Se", "4i", 0.2357, 0, 0.6904], ["Se", "8j", 0.227, 0.3361, 0.6896]], "relaxed_in": "r²SCAN+rVV10", "starting_structure": "a calculated one from the Alexandria database"}, "values": {"electron_mass_mₑ": 0.48, "electron_masses_by_direction_mₑ": {"along a": 0.44, "along b": 0.44, "normal to the ab plane": 0.59}, "electron_density_of_states_mass_mₑ": 1.2, "effective_density_of_conduction_states_at_300_K_per_cm3": 3.3e+19, "conduction_bottom_at": "zone-boundary point k = (0.5, 0.5, −0.5)", "distance_to_the_next_conduction_band_eV": 0.48, "hole_mass_mₑ": 0.8, "hole_masses_by_direction_mₑ": {"along a": 0.57, "along b": 0.58, "normal to the ab plane": 3.7}, "hole_density_of_states_mass_mₑ": 1.5, "effective_density_of_valence_states_at_300_K_per_cm3": 4.5e+19, "valence_top_at": "Γ", "distance_to_the_next_valence_band_eV": 0.0}, "ground_state": {"method": "r²SCAN+rVV10", "program": "our DFT code", "energy_above_hull_meV_per_atom": 2, "magnetic_order_without_4f_moments": "none"}, "notes_on_the_results": {"notes": ["Two bands meet at the valence top, to within 5 meV.", "A check of the slopes at some points suggests that the interpolation makes the holes about 9% too heavy."]}, "run_times": {"this_property": ["Our DFT code, r²SCAN+rVV10 single point with band energies, 6 runs (12 atoms, 3×3×3 k-mesh): from 14 s (bands at 55 k-points) to 41 s (bands at 320 k-points) on 16 vCPUs (Intel Xeon), summing to 2.7 min.", "BoltzTraP2, band interpolation and Boltzmann transport (12 atoms, 6 bands, 629 irreducible k-points): 39 s on 4 vCPUs (AMD EPYC).", "Together these used 45 vCPU-minutes."]}}